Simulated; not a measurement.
{"formula": "Mg2FeNbO6", "space_group": "R3", "property": "magnetic ordering temperature, exchange couplings and magnons", "method": {"name": "r²SCAN+U (U = 2.5 eV on Fe) fit to collinear orders' energies, with a classical Monte Carlo", "program": "The DFT code and UppASD 6.0.2", "known_error": "On oxides and fluorides with a U it was mostly too low, and came within a quarter of the measured ordering temperature for 7 of 9 in our first test but only 1 of 11 in a second, where it gave 0.1 to 2 times the measured one, and it was far too high for a ferromagnetic iodide."}, "notes": ["The couplings are from the energies of collinear orders, with the relaxed crystal held. 18 runs were made, in cells of up to 40 atoms. The k-meshes have 24 to 49 points.", "The magnons are from linear spin-wave theory without anisotropy.", "The Curie–Weiss temperature is much rougher than an ordering temperature, and can have the wrong sign where couplings compete.", "A coupling's neighbours are the number of such pairs that an atom of its first site has, on average.", "With the same couplings, quantum spins S would have mean-field and Curie–Weiss temperatures (S + 1)/S times as large as these classical ones.", "With a U the couplings and magnons may still be too strong. Classical spins order too low, which can hide that in the temperature.", "The remaining notes are on the crystal's structure and ground state.", "In our tests on oxides, the gap in r²SCAN with a U missed measured ones by 0.5 eV on average, and was about as often too wide as too narrow.", "r²SCAN+U can choose the wrong magnetic order, or give one to a crystal that really has none."], "structure": {"cell": {"a": 5.14, "c": 13.893}, "sites": [["Mg", "3a", 0, 0, 0], ["Mg", "3a", 0, 0, 0.4965], ["Fe", "3a", 0, 0, 0.7126], ["Nb", "3a", 0, 0, 0.2086], ["O", "9b", 0.0366, 0.3481, 0.2705], ["O", "9b", 0.0411, 0.6827, 0.7724]], "relaxed_in": "r²SCAN+U (U = 2.5 eV on Fe)", "starting_structure": "a calculated one from the Alexandria database"}, "values": {"neel_temperature_K": 16, "mean_field_temperature_K": 20, "curie_weiss_temperature_K": -32, "model_keeps_the_order": true, "magnon_bandwidth_meV": 2.7, "fastest_magnon_speed_km_per_s": 1.9, "slowest_magnon_speed_km_per_s": 1.0, "mean_spins_with_what_they_induce_μB": {"Fe": 5.0}, "chief_couplings": [{"pair": "Fe–Fe", "distance_Å": 5.14, "neighbours": 6, "spins": "parallel", "J_meV": -0.23}, {"pair": "Fe–Fe", "distance_Å": 5.5, "neighbours": 6, "spins": "opposed", "J_meV": -0.62}, {"pair": "Fe–Fe", "distance_Å": 7.53, "neighbours": 6, "spins": "opposed", "J_meV": -0.51}, {"pair": "Fe–Fe", "distance_Å": 8.9, "neighbours": 6, "spins": "parallel", "J_meV": -0.04}]}, "ground_state": {"method": "r²SCAN+U", "program": "dft", "energy_above_hull_meV_per_atom": 33, "magnetic_order": "antiferromagnetic"}, "notes_on_the_results": {"notes": ["They are fitted to E = −Σ J e·e over pairs of unit vectors, so a positive J favours parallel spins. There are 6 couplings, out to 9.1 Å, which take in those of longer bonds. Of the couplings, 2 are too small to tell from none, and taken as none. The fit misses the energies by 0.02 meV per spin, where those energies span 6.8 meV per spin.", "All of one atom's couplings add up to: Fe +5.14 meV. In such a sum each counts as positive where it favours this order. In the model, parallel spins lie 6.8 meV per spin above this order, with the structure held.", "In the model this order is stable against every small turn, so no spiral, canting or other order lies lower."]}, "run_times": {"this_property": ["r²SCAN+U single point, 2 runs (20 atoms, 49 k-points, spin-polarised): 20 to 23 s each on 4 vCPUs (AMD EPYC).", "r²SCAN+U single point, 16 runs (spin-polarised): from 11 s (20 atoms, 48 k-points) to 38 s (40 atoms, 24 k-points) on 16 vCPUs (AMD EPYC), summing to 6.5 min.", "UppASD, classical Heisenberg Monte Carlo temperature scan with the model's ground state and spin waves (2 spins and 24 couplings per cell, supercells of some thousands of spins): 29 s on 16 vCPUs (AMD EPYC).", "Together these used 1.9 vCPU-hours."]}}